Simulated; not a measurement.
{"title": "A matched pair for the selective deposition of Ru: Ru(EtCp)₂, with SiMe₃(NMe₂) as the inhibitor, on Co(0001) and on SiOCH", "precursor": "Ru(EtCp)₂ [bis(ethylcyclopentadienyl)ruthenium]", "inhibitor": "SiMe₃(NMe₂) [(dimethylamino)trimethylsilane]", "co-reactant": "H₂ [hydrogen]", "series": ["Selective deposition: Ru(EtCp)₂ [bis(ethylcyclopentadienyl)ruthenium], after SiMe₃(NMe₂) [(dimethylamino)trimethylsilane], on two surfaces. The first is each member in turn, and the second is methylated amorphous SiO₂ (a model of SiOCH), with 2.8 Si–CH₃ and 1.4 OH per nm²", "Selective deposition: Ru(EtCp)₂ [bis(ethylcyclopentadienyl)ruthenium], after each inhibitor, on two surfaces. The first is bare Co(0001), and the second is methylated amorphous SiO₂ (a model of SiOCH), with 2.8 Si–CH₃ and 1.4 OH per nm²"], "method": "Plane-wave PAW DFT, on periodic slabs. Learned potentials quenched any glass and proposed the poses and paths, and r²SCAN+rVV10 refined the lowest, so it gives the structures, bond lengths and charges. The other functionals' energies are single points on those structures, with hybrids only where the slab has a gap. A lower pose or path may exist, and only a few sorts of first reaction were searched. On a layer those were up to three sorts at what is left of the surface, and one attack on the inhibitor.", "known_errors": "Such calculations failed our test of whether they predict a measured selectivity. A kinetic rule, which we fixed beforehand, turned their energies into a call of growth on one surface, on the other, or with no selectivity. It was right for 22 of 50 published cases (44%), where always saying “no selectivity” is right for 25. Of the 25 selective cases it got 6 and had 3 backwards, and it called 9 of the other 25 selective. Where all the functionals agreed it was right for 19 of 38. On 24 further cases it got 11, as does that same guess. This tests the slabs, the energies and that rule together, and says nothing of any one energy's accuracy. The simpler comparisons of rates that are given here weren't tested themselves, and neither they nor the methods' agreement should be read as a forecast of whether or where a film grows. Each surface is one small, ideal patch, which is taken to stay as it is. A rate is that of the most reactive site that was found, however scarce, so a face with few such sites can seem as reactive as one with many. Steps, grain boundaries, dirt, later reactions, the precursor's decomposition in the gas and the growth of nuclei are left out, so a ratio of first steps' rates isn't a film's selectivity. This method's transition states missed our check against measurements: r²SCAN+rVV10 put 18 of 19, mostly of small molecules on silicon and metals, lower against the gas than experiments do, and was off by 0.38 eV on average (76% of their mean size, or 3.7 decades in a rate at 250 °C), and rev-vdW-DF2 by 0.30 eV (59%). A second check judged r²SCAN+rVV10's mean errors by pass marks that we fixed beforehand. Its measurements are mostly of small molecules, and its desorptions mostly of weakly bound ones, near 200 K. The 55 free-energy barriers to desorption from metals were 22% off, mostly too high, which passes, but is no better than guessing one value for all (rev-vdW-DF2 was 30% off, mostly too low, and misses). Without Au and Ag r²SCAN+rVV10's error is 32%, which would miss. The 31 on bare oxides and graphite were 18% off, which passes (rev-vdW-DF2 was 29% off, and misses). The 20 prefactors of desorption were 1.5 decades off, mostly too high, which only just passes, but is no better than guessing one value for all. The 16 free-energy barriers to a first reaction on metals were 26% off, mostly too low, which misses (rev-vdW-DF2 was 26% off, mostly too low, and misses). The 14 free-energy barriers to a layer's decomposition on metals were 51% off, mostly too high, which misses, and is no better than guessing one value for all (rev-vdW-DF2 was 50% off, and misses). The worst was four times too high, in a perfect layer that left its fragments no free site, and 3 more layers gave no value. The 10 chances that a precursor reacts at a collision were 4.2 decades off, too high in 8, which misses, and is no better than guessing one value for all (rev-vdW-DF2 was 4.0 decades off, too high in 8, and misses). About half of those references are our estimates from the dose that saturates a face, whereas the calculation is for its best site. The 12 chances that H₂ or CH₄ reacts at a collision with a metal were 1.6 decades off, too high in 12, which passes (rev-vdW-DF2 was 1.0 decades off, too high in 10, and passes). The 43 full layers' densities were 27% off, which misses. On metals the outcome was right for 42 of 43 molecules that react on heating, and 18 of 27 that leave whole, which misses. Another 5 of its slowest cases hadn't ended. No rate was checked for a precursor of Mo, Ru or Hf, on a native oxide, or for any precursor on a layer. The SiOCH slab may not be in its lowest form. ", "definitions": "Energies are electronic ones, in eV, with no zero-point term. A binding energy, a top and a reaction energy count from the surface and the molecule apart, and are negative where they lie lower. A reaction's top is its highest saddle, or what stands in for one, and its products may lie higher still. Its barrier is that top above the whole molecule's bound state, as it's given. No barrier was searched between that state and the gas or a path's start, so the desorption barrier is taken as the binding's size. A reaction's values are those of the site where its path was followed, and its product may lie lower at another. A table of the fastest reaction's rates takes each method's own fastest at each temperature. But on a layer each reaction's way in from the gas was followed too, and gives the top where it's the harder step. A layer's loss counts from the intact layer, with any co-reactant apart. It's that of one of the better-held molecules, so a weaker one may go sooner, and the last ones later. A method that has no value for it is given r²SCAN+rVV10's in the fates. Those and the uptakes are a freshly dosed layer's, before any co-reactant. A star marks what is bound to the surface, and ·H a molecule or ligand that has taken up a hydrogen.", "rates": {"about": "Rates are by transition-state theory, from each named method's energies on r²SCAN+rVV10's structures, with a value for each temperature. The spread is the range of the methods' logarithms. rev-vdW-DF2 and optB88-vdW are close kin, so their agreement shows little. Gases are ideal, with their translation, rigid rotation, symmetry number and spin. Calculated vibrations are r²SCAN+rVV10's harmonic ones, of the whole molecule and of the surface's light atoms that it engages. A small imaginary one counts as real, and any under 50 cm⁻¹ is raised to that. Estimated vibrations come from a rule of ours, which turns a gas's rigid motions into soft vibrations and is fitted to calculated ones, so their prefactors are only typical ones. On 919 calculated states, most of them outside that fit, it misses the free energy's thermal part by 12% on average (about 13-fold in a rate at 280 °C), and by far more with bulky ligands, so it's shifted to match a like calculated state where there is one. For a bulky precursor that is bonded or reacting on an insulator's layer, that shift instead comes from fits of ours to how tightly its structure is held, made on about 4,000 calculated states. With each face left out in turn, they miss those states' thermal part by 5% on average (about threefold in a rate at 250 °C). They're less sure in the most crowded states, and at a top that is no saddle. On a conductor's layer the same fits are used, and are less sure, since they were made on insulators. They're corrected there by half of their mean miss on the clean face, for that precursor or else for others. Every site is taken to cover 0.2 nm², to match the calculated one, to ignore its neighbours and to trap each molecule that strikes it while it's empty. Desorption follows from that by detailed balance. “At once” marks a constant over kT/h, about 10¹³ s⁻¹, where this theory fails and no spread is given. A reaction's rate is how fast an unreacted site is converted for good, if that were its only reaction. A product can fall back until its by-product leaves, or until a further step uses it up, which is assumed to take a second. Only the time that a site spends unreacted is counted, so a rate can exceed that step's. A layer's group that leaves as a molecule counts as lost only once it's in the gas. An H atom that splits off an arriving molecule on a metal is assumed not to return. The rate includes the wait for a molecule, so it can't exceed the collisions, and methods that all reach that limit may still differ on the barrier. Tunnelling, other conformers and a weakly bound molecule's free gliding are left out, so the spread isn't the whole error. These are single steps on an ideal face, and not rates of growth.", "celsius": [150, 250, 350], "pressures_Pa": {"precursor": 10, "inhibitor": 100, "co-reactant": 100}}, "surfaces": {"Co(0001)": {"is": "bare Co(0001)", "work_function_eV": {"r²SCAN+rVV10": 5.11}}, "SiOCH": {"is": "methylated amorphous SiO₂ (a model of SiOCH), with 2.8 Si–CH₃ and 1.4 OH per nm²", "note": "This is one patch of 1.5 nm² of one glass, whose sites differ from each other and from other patches'. It has strained small rings, and hollows about 5 Å deep. Its methyls are all on top, where a real low-k film also has them inside, and often pores.", "slab's_band_edges_from_the_vacuum_eV": {"r²SCAN+rVV10": {"highest_filled": -7.73, "lowest_empty": -1.43}, "HSE06-D3(BJ)": {"highest_filled": -8.57, "lowest_empty": -1.24}}}}, "precursor_on_the_clean_surfaces": {"Co(0001)": {"cell": "0.84 nm², 64 atoms before the gas, 3×3 k-points and 510 eV", "doubts": ["Some of these results are doubtful; see the notes after them."], "whole_molecule": {"held_by": "2 bonds between its C and the face's Co", "shortest_distances_Å": {"its C to the face's Co": 2.28}, "its_most_stretched_bond": "C–H, by 4%", "bader_charge_of_the_bound_molecule_e": -0.12, "binding_energy_eV": {"r²SCAN+rVV10": -1.3, "rev-vdW-DF2": -1.02, "optB88-vdW": -1.13, "spread": "0.28 eV (22%)"}, "vibrations": "calculated", "desorption": {"log10_prefactor_per_second_at_250_C": 17.5, "log10_rate_constant_per_second": {"r²SCAN+rVV10": [2.3, 5.3, 7.2], "rev-vdW-DF2": [5.6, 7.9, 9.5], "optB88-vdW": [4.3, 6.9, 8.6], "spread": [3.3, 2.6, 2.3]}}}, "fastest_reaction_by_r²SCAN+rVV10_at_250_C": {"equation": "Ru(EtCp)₂ → Ru(EtCp)* + EtCp*", "doubts": ["Some of these results are doubtful; see the notes after them."], "sort": "scission of its Ru–EtCp bond", "lengths_at_its_top_Å": {"Ru–C, parting": 2.29}, "vibrations": "calculated", "log10_prefactor_per_second_at_250_C": 12.4, "notes_on_the_results": {"doubts": ["One of its bonds parts where no saddle was located, so its saddle is that of another stage.", "On its path the molecule comes near its periodic image, so the values include that contact.", "Its reaction energy is that of a lower form of the product, to which no way was calculated."]}}, "other_reactions": [{"equation": "Ru(EtCp)₂ → C₁₄H₁₇Ru* + H*, by C–H scission", "doubts": ["Some of these results are doubtful; see the notes after them."], "notes_on_the_results": {"doubts": ["Its saddle is very loose, or another motion's.", "On its path the molecule comes near its periodic image, so the values include that contact."]}}], "notes_on_the_results": {"doubts": ["The bound molecule comes within 2.6 Å of its periodic image, so its energy includes that contact.", "The lowest pose, at -1.28 eV in r²SCAN+rVV10, has one of the molecule's own bonds open. It isn't taken as the bound molecule, as a reaction's path opens such a bond on its way. That can be easy, and a molecule that settles in that pose is held more firmly, and may face higher barriers, than is given."]}}, "SiOCH": {"cell": "1.45 nm², 109 atoms before the gas, 1×1 k-points and 540 eV", "whole_molecule": {"held_by": "no bond or hydrogen bond, going by distances", "shortest_distances_Å": {"its C to the face's H": 2.1}, "bader_charge_of_the_bound_molecule_e": 0.03, "binding_energy_eV": {"r²SCAN+rVV10": -0.84, "rev-vdW-DF2": -0.77, "optB88-vdW": -1.1, "HSE06-D3(BJ)": -0.97, "ωB97M-V": -0.9, "spread": "0.33 eV (39%)"}, "vibrations": "calculated", "desorption": {"log10_prefactor_per_second_at_250_C": 17.3, "log10_rate_constant_per_second": {"r²SCAN+rVV10": [8.6, 10.3, 11.4], "rev-vdW-DF2": [9.3, 10.9, 11.9], "optB88-vdW": [5.5, 7.8, 9.3], "HSE06-D3(BJ)": [7.0, 9.0, 10.3], "ωB97M-V": [7.8, 9.6, 10.8], "spread": [3.8, 3.1, 2.6]}}}, "fastest_reaction_by_r²SCAN+rVV10_at_250_C": {"equation": "O–H* + Ru(EtCp)₂ → O–Ru(EtCp)* + EtCpH", "doubts": ["Some of these results are doubtful; see the notes after them."], "sort": "exchange of its EtCp with the face's O–H", "lengths_at_its_top_Å": {"O–H, parting": 1.24, "H–C, forming": 1.35, "Ru–O, forming": 2.17}, "reaction_energy_with_the_by_product_in_the_gas_eV": {"r²SCAN+rVV10": 1.98, "rev-vdW-DF2": 1.89, "optB88-vdW": 1.57, "HSE06-D3(BJ)": 1.96, "ωB97M-V": 2.02, "spread": "0.45 eV (23%)"}, "desorption_barrier_of_the_by_product_eV": {"r²SCAN+rVV10": 1.73, "rev-vdW-DF2": 1.62, "optB88-vdW": 1.71, "HSE06-D3(BJ)": 1.57, "ωB97M-V": 1.57, "spread": "0.16 eV (9%)"}, "vibrations": "calculated", "log10_prefactor_per_second_at_250_C": 12.2, "notes_on_the_results": {"doubts": ["A stretch of its way has no located saddle, and a higher one may lie there."]}}}}, "inhibitor_on_the_clean_surfaces": {"Co(0001)": {"cell": "0.84 nm², 64 atoms before the gas, 3×3 k-points and 510 eV", "whole_molecule": {"held_by": "1 bond between its N and the face's Co", "shortest_distances_Å": {"its N to the face's Co": 2.25}, "its_most_stretched_bond": "Si–N, by 5%", "bader_charge_of_the_bound_molecule_e": -0.02, "binding_energy_eV": {"r²SCAN+rVV10": -1.08, "rev-vdW-DF2": -0.84, "optB88-vdW": -0.97, "spread": "0.24 eV (22%)"}, "vibrations": "calculated", "desorption": {"log10_prefactor_per_second_at_250_C": 18.4, "log10_rate_constant_per_second": {"r²SCAN+rVV10": [6.3, 8.7, 10.2], "rev-vdW-DF2": [9.2, 11.0, 12.2], "optB88-vdW": [7.7, 9.8, 11.1], "spread": [2.9, 2.3, 2.0]}}}, "fastest_reaction_by_r²SCAN+rVV10_at_250_C": {"equation": "SiMe₃(NMe₂) → C₅H₁₄NSi* + H*, by C–H scission", "doubts": ["Some of these results are doubtful; see the notes after them."], "sort": "scission of one of its C–H bonds", "lengths_at_its_top_Å": {"C–H, parting": 1.79}, "bader_charge_of_the_gas's_atoms_at_its_end_e": -0.66, "reaction_energy_eV": {"r²SCAN+rVV10": -1.29, "rev-vdW-DF2": -0.97, "optB88-vdW": -0.95, "spread": "0.34 eV (26%)"}, "vibrations": "calculated", "log10_prefactor_per_second_at_250_C": 13.8, "notes_on_the_results": {"doubts": ["By r²SCAN+rVV10 at 250 °C its H could return within a second, so its rate holds only if that H is carried off.", "Its reaction energy is that of a lower form of the product, to which no way was calculated."]}}, "other_reactions": [{"equation": "SiMe₃(NMe₂) → SiMe₃* + NMe₂*", "doubts": ["Some of these results are doubtful; see the notes after them."], "r²SCAN+rVV10": {"reaction_energy_eV": -1.26}, "notes_on_the_results": {"doubts": ["No path was found.", "On its path the molecule comes near its periodic image, so the values include that contact."]}}]}, "SiOCH": {"cell": "1.45 nm², 109 atoms before the gas, 1×1 k-points and 540 eV", "whole_molecule": {"held_by": "1 hydrogen bond between its N and the face's H", "shortest_distances_Å": {"its N to the face's H": 1.68}, "bader_charge_of_the_bound_molecule_e": 0.08, "binding_energy_eV": {"r²SCAN+rVV10": -0.84, "rev-vdW-DF2": -0.79, "optB88-vdW": -0.98, "HSE06-D3(BJ)": -0.88, "ωB97M-V": -0.82, "spread": "0.19 eV (23%)"}, "vibrations": "calculated", "desorption": {"log10_prefactor_per_second_at_250_C": 18.2, "log10_rate_constant_per_second": {"r²SCAN+rVV10": [9.3, 11.0, 12.2], "rev-vdW-DF2": [9.9, 11.5, 12.6], "optB88-vdW": [7.6, 9.7, 11.0], "HSE06-D3(BJ)": [8.8, 10.6, 11.8], "ωB97M-V": [9.5, 11.2, 12.3], "spread": [2.3, 1.8, 1.6]}}}, "fastest_reaction_by_r²SCAN+rVV10_at_250_C": {"equation": "O–H* + SiMe₃(NMe₂) → O–SiMe₃* + HNMe₂", "sort": "exchange of its NMe₂ with the face's O–H", "lengths_at_its_top_Å": {"O–H, parting": 1.65, "H–N, forming": 1.05, "Si–O, forming": 2.31}, "reaction_energy_with_the_by_product_in_the_gas_eV": {"r²SCAN+rVV10": -1.0, "rev-vdW-DF2": -0.93, "optB88-vdW": -1.06, "HSE06-D3(BJ)": -1.07, "ωB97M-V": -1.02, "spread": "0.14 eV (14%)"}, "desorption_barrier_of_the_by_product_eV": {"r²SCAN+rVV10": 0.41, "rev-vdW-DF2": 0.4, "optB88-vdW": 0.57, "HSE06-D3(BJ)": 0.46, "ωB97M-V": 0.45, "spread": "0.17 eV (41%)"}, "vibrations": "calculated", "log10_prefactor_per_second_at_250_C": 11.9}}}, "inhibitor_layers": {"Co(0001)": {"form": "a layer of SiC₅H₁₄N from SiMe₃(NMe₂), held by N–Co and C–Co bonds (SiMe₃(NMe₂) → SiC₅H₁₄N* + ½ H₂)", "molecules_in_the_cell": 3, "molecules_per_nm2": 2.0, "height_Å": 5.9, "bonds_to_the_face": {"C–Co": {"for_each_molecule": 3.0, "mean_Å": 2.2}, "N–Co": {"for_each_molecule": 1.0, "mean_Å": 2.1}}, "share_of_the_face_hidden_from_above": 0.81, "widest_opening_from_above_Å": 2.8, "widest_opening_with_one_missing_Å": 6.4, "energy_of_adding_the_first_eV": {"r²SCAN+rVV10": -0.88, "rev-vdW-DF2": -0.63, "optB88-vdW": -0.64, "spread": "0.25 eV (28%)"}, "loss_by_heat": {"equation": "C₅H₁₄NSi* → CH₃* + C₄H₁₁NSi*", "doubts": ["Only the scission of one of each molecule's Si–C bonds was searched. Its other bonds may part far sooner.", "Some of these results are doubtful; see the notes after them."], "reaction_energy_eV": {"r²SCAN+rVV10": 0.1, "rev-vdW-DF2": 0.13, "optB88-vdW": 0.28, "spread": "0.18 eV (180%)"}, "vibrations": "calculated and estimated", "log10_rate_of_crossing_its_top_per_molecule_per_second": {"r²SCAN+rVV10": [0.6, 2.9, 4.4], "rev-vdW-DF2": [1.9, 3.9, 5.3], "optB88-vdW": [0.7, 3.0, 4.5], "spread": [1.3, 1.0, 0.9]}, "notes_on_the_results": {"doubts": ["By r²SCAN+rVV10 at 250 °C its product mostly falls back, so its rate of crossing is an upper limit on its decomposing by this path.", "In C₅H₁₄NSi* → CH₃* + C₄H₁₁NSi* nothing was followed to the gas. Its products lie where the path ended, which may be far above their lowest places. So the molecule may decompose nearly as fast as it crosses that top."]}}}, "SiOCH": {"form": "a layer of SiC₃H₉ from SiMe₃(NMe₂), held by Si–O bonds, in place of some of the face's H (SiMe₃(NMe₂) + H* → SiC₃H₉* + C₂H₇N)", "doubts": ["Some of these results are doubtful; see the notes after them."], "molecules_in_the_cell": 1, "molecules_per_nm2": 0.7, "height_Å": 3.1, "bonds_to_the_face": {"Si–O": {"for_each_molecule": 1.0, "mean_Å": 1.65}}, "share_of_the_face_hidden_from_above": 0.2, "widest_opening_from_above_Å": 10.4, "face's_protons_left_in_the_cell": {"O–H": 1}, "energy_of_adding_the_first_eV": {"r²SCAN+rVV10": -1.0, "rev-vdW-DF2": -0.94, "optB88-vdW": -1.09, "HSE06-D3(BJ)": -1.1, "ωB97M-V": -1.03, "spread": "0.16 eV (16%)"}, "loss_by_H₂": {"equation": "C₃H₉Si* + H₂ → C₃H₁₀Si + H*", "reaction_energy_with_the_by_product_in_the_gas_eV": {"r²SCAN+rVV10": 1.37, "rev-vdW-DF2": 1.31, "optB88-vdW": 1.5, "HSE06-D3(BJ)": 1.38, "ωB97M-V": 1.38, "spread": "0.19 eV (14%)"}, "vibrations": "calculated", "log10_rate_per_molecule_per_second": {"r²SCAN+rVV10": [-27.3, -21.4, -17.4], "rev-vdW-DF2": [-26.5, -20.7, -16.8], "optB88-vdW": [-27.1, -21.2, -17.2], "HSE06-D3(BJ)": [-27.5, -21.5, -17.5], "ωB97M-V": [-28.8, -22.6, -18.4], "spread": [2.3, 1.9, 1.6]}}, "notes_on_the_results": {"doubts": ["The layer that we call full hides 20% of the face, not counting the face's own groups, and has an opening 10.4 Å wide. One more molecule can be added, and only our criterion on its energy stops the layer there."]}}}, "precursor_on_a_full_layer": {"Co(0001)": {"note": "These take the layer as given, though r²SCAN+rVV10 doesn't show it to stay at 150 or 250 or 350 °C.", "cell": "1.47 nm², with 175 atoms in the slab and its layer, 2×2 k-points and a cutoff of 510 eV", "not_searched": ["The products of scission of its Ru–EtCp bond didn't keep their bonds as DFT relaxed them."], "whole_molecule": {"held_by": "no bond or hydrogen bond, going by distances", "shortest_distances_Å": {"its H to an inhibitor's H": 2.22}, "height_of_its_Ru_above_the_undisturbed_layer's_highest_heavy_atom_Å": 1.0, "bader_charge_of_the_bound_molecule_e": 0.0, "binding_energy_eV": {"r²SCAN+rVV10": -0.89, "rev-vdW-DF2": -0.79, "optB88-vdW": -1.1, "spread": "0.31 eV (35%)"}, "vibrations": "estimated", "desorption": {"log10_prefactor_per_second_at_250_C": 18.2, "log10_rate_constant_per_second": {"r²SCAN+rVV10": [9.0, 10.8, 11.9], "rev-vdW-DF2": [10.2, 11.7, 12.8], "optB88-vdW": [6.4, 8.7, 10.2], "spread": [3.8, 3.0, 2.6]}}}, "fastest_reaction_by_r²SCAN+rVV10_at_250_C": {"equation": "Ru(EtCp)₂ → C₁₄H₁₇Ru* + H*, by C–H scission", "doubts": ["Some of these results are doubtful; see the notes after them."], "sort": "scission of one of its C–H bonds", "lengths_at_its_top_Å": {"C–H, parting": 1.63}, "reaction_energy_eV": {"r²SCAN+rVV10": -0.32, "rev-vdW-DF2": -0.13, "optB88-vdW": -0.38, "spread": "0.25 eV (78%)"}, "vibrations": "estimated", "log10_prefactor_per_second_at_250_C": 12.9, "notes_on_the_results": {"doubts": ["By r²SCAN+rVV10 at 250 °C its H could return within a second, so its rate holds only if that H is carried off.", "The search moved inhibitors by up to 2.8 Å across the face, and the energies include that. No barrier to those moves was calculated, so the layer may block more than this shows."]}}}, "SiOCH": {"cell": "1.45 nm², with 121 atoms in the slab and its layer, 1×1 k-points and a cutoff of 540 eV", "whole_molecule": {"held_by": "no bond or hydrogen bond, going by distances", "shortest_distances_Å": {"its C to the face's H": 2.61}, "height_of_its_Ru_above_the_undisturbed_layer's_highest_heavy_atom_Å": 0.3, "bader_charge_of_the_bound_molecule_e": 0.01, "binding_energy_eV": {"r²SCAN+rVV10": -0.72, "rev-vdW-DF2": -0.67, "optB88-vdW": -0.98, "HSE06-D3(BJ)": -0.82, "ωB97M-V": -0.82, "spread": "0.31 eV (43%)"}, "vibrations": "estimated", "desorption": {"log10_prefactor_per_second_at_250_C": 18.2, "log10_rate_constant_per_second": {"r²SCAN+rVV10": [10.9, 12.4, "at once"], "rev-vdW-DF2": [11.6, 12.9, "at once"], "optB88-vdW": [7.9, 9.9, 11.2], "HSE06-D3(BJ)": [9.7, 11.4, 12.5], "ωB97M-V": [9.7, 11.4, 12.5], "spread": [3.7, 3.0, null]}}}, "fastest_reaction_by_r²SCAN+rVV10_at_250_C": {"equation": "O–H* + Ru(EtCp)₂ → O–Ru(EtCp)* + EtCpH", "sort": "exchange of its EtCp with the face's O–H", "lengths_at_its_top_Å": {"O–H, parting": 1.26, "H–C, forming": 1.35, "Ru–O, forming": 2.14}, "reaction_energy_with_the_by_product_in_the_gas_eV": {"r²SCAN+rVV10": 2.46, "rev-vdW-DF2": 2.47, "optB88-vdW": 2.09, "HSE06-D3(BJ)": 2.47, "ωB97M-V": 2.47, "spread": "0.38 eV (15%)"}, "desorption_barrier_of_the_by_product_eV": {"r²SCAN+rVV10": 1.43, "rev-vdW-DF2": 1.43, "optB88-vdW": 1.5, "HSE06-D3(BJ)": 1.28, "ωB97M-V": 1.28, "spread": "0.22 eV (15%)"}, "vibrations": "estimated", "log10_prefactor_per_second_at_250_C": 12.8}}}, "precursor_on_a_layer_with_one_molecule_missing": {"Co(0001)": {"note": "These take the layer as given, though r²SCAN+rVV10 doesn't show it to stay at 150 or 250 or 350 °C.", "cell": "1.47 nm², with 154 atoms in the slab and its layer, 2×2 k-points and a cutoff of 510 eV", "whole_molecule": {"held_by": "no bond or hydrogen bond, going by distances", "shortest_distances_Å": {"its H to the face's Co": 2.53}, "height_of_its_Ru_above_the_undisturbed_layer's_highest_heavy_atom_Å": -0.6, "bader_charge_of_the_bound_molecule_e": -0.1, "binding_energy_eV": {"r²SCAN+rVV10": -1.28, "rev-vdW-DF2": -1.13, "optB88-vdW": -1.5, "spread": "0.37 eV (29%)"}, "vibrations": "estimated", "desorption": {"log10_prefactor_per_second_at_250_C": 18.2, "log10_rate_constant_per_second": {"r²SCAN+rVV10": [4.3, 7.0, 8.8], "rev-vdW-DF2": [6.1, 8.4, 10.0], "optB88-vdW": [1.7, 4.9, 7.0], "spread": [4.4, 3.5, 3.0]}}}, "other_reactions": [{"equation": "Ru(EtCp)₂ → C₁₄H₁₇Ru* + H*, by C–H scission", "r²SCAN+rVV10": {"reaction_energy_eV": -1.17}}]}, "SiOCH": "The cell holds one molecule, so this is the clean surface."}, "comparison": {"about": "These are calculated steps on ideal slabs, and no forecast of whether or where a film grows, even where the methods agree. A rule that we built on such steps called 22 of 50 published cases of selective deposition rightly (44%), where always saying “no selectivity” gets 25. What follows comes from the same states as the rates above. The precursor's uptake is how often an empty site gains it for at least a second. Where the bound molecule stays that long, every collision is assumed to count, less any that a calculated saddle before that state turns back. Otherwise it's the collisions times the chance of its likeliest reaction that leaves its central atom there. It has a range where a product can fall back or carry that atom off, or where the whole molecule, if it ignored its neighbours, would fill most sites but leaves within a second, as the further step that uses that state up takes a second or no time. Where r²SCAN+rVV10 has a by-product leave within that second, its calculated exit is the further step, and gives no range. By our own criterion the inhibitor stays where a lone molecule takes the layer's form within 100 s at 100 Pa, and then can't return to the gas within a second. A form that loses an H to a metal, or an acidic one to a bare metallic nitride's N or a metal's adsorbed O (whose hop to the metal is assumed), stays instead unless it's over 0.2 eV uphill in free energy, with that H adsorbed or gone as H₂ at 0.1 Pa, and always where we lack the H's energy. The layer is then taken to be complete, unless heat removes one of its molecules, or takes one over the top of a scission on a metal (other than a β hydrogen's), within a second, which may only thin it, and the precursor then has no rate. Nor has it where a form that wouldn't last crosses such a top, or loses one of two fragments other than H, sooner than it returns to the gas. Otherwise, where no form stays the surface is taken to be clean, though a few molecules may still break there, and where only another form does, whose layer wasn't calculated, the precursor has no rate. A layer is full by our own cut-off on what a further molecule gains, and a missing molecule's site is as it was before the inhibitor came. Further bonds, cross-links and reactions of a molecule's leftover ligands are left out, and only a few sorts of loss were searched. A form that has given off a by-product is assumed not to return, though on a hydroxylated oxide it might, by taking a neighbouring OH's proton.", "the_inhibitor's_fate": {"Co(0001)": {"note": "These leave out a possible way of decomposing, which wasn't searched.", "r²SCAN+rVV10": ["thins or decomposes", "thins or decomposes", "thins or decomposes"], "rev-vdW-DF2": ["thins or decomposes", "thins or decomposes", "has no known fate (its layer's energies and a lone molecule's disagree)"], "optB88-vdW": ["thins or decomposes", "thins or decomposes", "has no known fate (its layer's energies and a lone molecule's disagree)"]}, "SiOCH": {"note": "These leave out its decomposition, which has no calculated rate.", "r²SCAN+rVV10": ["stays", "stays", "stays"], "rev-vdW-DF2": ["stays", "stays", "stays"], "optB88-vdW": ["stays", "stays", "stays"], "HSE06-D3(BJ)": ["stays", "stays", "stays"], "ωB97M-V": ["stays", "stays", "stays"]}}, "log10_of_the_precursor's_uptake_on_Co(0001)_over_that_on_SiOCH": {"without the inhibitor": {"r²SCAN+rVV10": ["18.8 to 22.8", 18.6, 15.3], "rev-vdW-DF2": ["18.7 to 21.6"], "optB88-vdW": ["14.3 to 18.0", 14.1, 11.1]}}, "at_250_C": {"the inhibitor": "By r²SCAN+rVV10, on Co(0001) the inhibitor thins or decomposes, and on SiOCH it stays. On Co(0001) the layer's form lasts only if the H that it loses is carried off. On Co(0001) heat breaks up a better-held molecule of the layer in very roughly 10^-3 s (C₅H₁₄NSi* → CH₃* + C₄H₁₁NSi*, +0.1 eV), though its fragments may rejoin. What that leaves can differ from the calculated gap. On SiOCH one more molecule would still lower the free energy, by about 0.4 eV, so a real layer may be denser, and may block better. On SiOCH the layer that we call full hides only 20% of the face, not counting any groups of the face's own. On SiOCH no rate is given for the layer's loss by heat.", "without the inhibitor": "By r²SCAN+rVV10, on Co(0001) the precursor is taken up by reacting (Ru(EtCp)₂ → Ru(EtCp)* + EtCp*), at about 10^4 s⁻¹. On Co(0001) part of that reaction's way has no calculated top, so the rate may be too high. On SiOCH the precursor is taken up by reacting (O–H* + Ru(EtCp)₂ → O–Ru(EtCp)* + EtCpH), at under 10^-10 s⁻¹. On SiOCH part of that reaction's way has no calculated top, so the rate may be too high. Its calculated uptake is at least tenfold faster on Co(0001) by all 3 methods."}}, "run_times": {"about": "Measured hours of all the calculations that this pair draws on, most of which other records share. A card is a GPU.", "programs": ["dft", "dft", "PET-MAD-S 1.6.0", "PET-OMat-S 1.0.0", "simple-dftd3 1.7"], "r²SCAN+rVV10": {"core_hours": 3914.35, "card_hours": 1.55}, "rev-vdW-DF2": {"core_hours": 140.74}, "optB88-vdW": {"core_hours": 161.66}, "HSE06-D3(BJ)": {"core_hours": 0.42, "card_hours": 0.15}, "ωB97M-V": {"core_hours": 1.03, "card_hours": 0.32}, "searches, and other runs": {"core_hours": 645.85, "card_hours": 0.2}}}